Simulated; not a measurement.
{"material": "Al₃Sc(111) on InTaO₄(010) (wolframite structure)", "family": "metal films on ceramics with which they would react", "design": {"metal": "Al3Sc(111)", "substrate": "InTaO4(010)"}, "interface": "Al₃Sc(111) on InTaO₄(010) (wolframite structure)", "metal_structure": "L1₂", "model": "A clean film on a clean face, at 0 K. It is strained to a common cell with at least six of its atoms to a layer, and never to a smaller one or a multiple of that, even where the two lattices match, so it usually meets the face at many different sites. The work of adhesion is the work to part them, or twice the metal's surface energy if that is less. The contact angle follows from it by the Young–Dupré equation.", "method": "r²SCAN+rVV10 with PAW at 450 eV, in the DFT code. The learned potential PET-MAD searched for the face's reconstruction and the film's placing, and DFT relaxed the lowest that it found, with the ceramic's lower half held and the film's outer layers rigid. There is no dipole correction. Each material's crystal and surface energy, and an insulator's band edges, were calculated once beforehand, and aren't among this design's timed runs.", "check_against_measurements": {"summary": "This method failed its check. On 45 pairs that would react, changes in the work of adhesion were 1.3 J/m² from those of liquid drops, mostly read at second hand, where 0.45 was allowed and predicting none gives 0.94. Under half of the large changes had the right sign. The drops' works were divided by 0.78, for temperature. A real drop lies on the products of its reaction, while this film lies on the unreacted crystal. The angle was not scored, and the height and any barrier are unchecked.", "properties": {}}, "warnings": ["There is no Hubbard U, and no spin unless the metal is a magnet, so electrons that pass to the oxide's cations are poorly described.", "The film is perfectly ordered, and none of its elements is let gather at a face. Its contact angle is only formal."], "work_of_adhesion_J_per_m2": 1.84, "work_to_part_J_per_m2": 1.84, "work_to_part_before_sides_relax_J_per_m2": 3.36, "work_to_part_by_PET_MAD_J_per_m2": 1.62, "given_back_as_sides_relax_J_per_m2": {"film": 0.26, "ceramic": 1.27}, "contact_angle_degrees": 77, "metal_surface_energy_J_per_m2": 1.5, "ceramic_surface_energy_mean_of_both_faces_J_per_m2": 1.17, "first_layer_above_highest_ceramic_atom_angstrom": 1.75, "first_layer_to_nearest_ceramic_atom": {"Al–O": {"least_angstrom": 1.84, "mean_angstrom": 2.68, "film_atoms": 15, "film_atoms_near_the_least": 5, "near_means_within_angstrom": 0.35}, "Al–In": {"least_angstrom": 2.6, "mean_angstrom": 3.09, "film_atoms": 15, "film_atoms_near_the_least": 7, "near_means_within_angstrom": 0.35}, "Al–Ta": {"least_angstrom": 2.98, "mean_angstrom": 4.14, "film_atoms": 15, "film_atoms_near_the_least": 1, "near_means_within_angstrom": 0.35}, "Sc–O": {"least_angstrom": 2.07, "mean_angstrom": 2.11, "film_atoms": 5, "film_atoms_near_the_least": 5, "near_means_within_angstrom": 0.35}, "Sc–In": {"least_angstrom": 3.24, "mean_angstrom": 3.57, "film_atoms": 5, "film_atoms_near_the_least": 3, "near_means_within_angstrom": 0.35}, "Sc–Ta": {"least_angstrom": 3.17, "mean_angstrom": 3.45, "film_atoms": 5, "film_atoms_near_the_least": 3, "near_means_within_angstrom": 0.35}}, "in_the_top_angstrom_of_a_cell_of_the_bare_face": "2 O and 1 In", "area_angstrom2": 149.4, "film_principal_strains": [0.0359, 0.0005], "angle_as_laid_between_film_shortest_in_plane_bond_and_face_shortest_repeat_degrees": 0.0, "k_mesh": [3, 2, 1], "electron_barrier_with_HSE06_edges_eV": 1.08, "ceramic_HSE06_gap_on_its_mesh_eV": 5.46, "barrier_range_over_the_middle_atoms_eV": 0.33, "barrier_definition": "The bulk's HSE06 conduction edge, lined up on the electrostatic potential at the slab's middle atoms, less the slab's r²SCAN+rVV10 Fermi level. The range is the span of those atoms' line-ups. That span is between single sites of a thin, relaxed slab, and isn't the mean's error. In 173 test designs the innermost atoms alone moved the mean by at most about 0.25 eV.", "bulk_HSE06_and_r2SCAN_edges_seconds_on_16_CPUs": 35, "crystals": ["InTaO₄ is indexed in P2/c, with a = 4.831 Å, b = 5.777 Å, c = 5.155 Å, β = 91.3°, as DFT relaxed it. It started from the Crystallography Open Database's entry 4329321, which PET-MAD relaxed first.", "Al₃Sc is indexed in Pm-3m, with a = 4.079 Å, as DFT relaxed it. It started from the Materials Project's entry mp-2121, which PET-MAD relaxed first."], "structure_relaxed_by_PET_MAD": {"cell_angstrom": [[-10.31, 0.0, 0.0], [-4.826, -14.489, 0.0], [0.0, 0.0, 30.372]], "elements": ["O", "O", "O", "O", "O", "O", "O", "O", "O", "O", "O", "O", "In", "In", "In", "In", "In", "In", "Ta", "Ta", "Ta", "Ta", "Ta", "Ta", "O", "O", "O", "O", "O", "O", "O", "O", "O", "O", "O", "O", "O", "O", "O", "O", "O", "O", "O", "O", "O", "O", "O", "O", "Ta", "Ta", "Ta", "Ta", "Ta", "Ta", "In", "In", "In", "In", "In", "In", "O", "O", "O", "O", "O", "O", "O", "O", "O", "O", "O", "O", "O", "O", "O", "O", "O", "O", "O", "O", "O", "O", "O", "O", "In", "In", "In", "In", "In", "In", "Ta", "Ta", "Ta", "Ta", "Ta", "Ta", "O", "O", "O", "O", "O", "O", "O", "O", "O", "O", "O", "O", "O", "O", "O", "O", "O", "O", "O", "O", "O", "O", "O", "O", "Ta", "Ta", "Ta", "Ta", "Ta", "Ta", "In", "In", "In", "In", "In", "In", "O", "O", "O", "O", "O", "O", "O", "O", "O", "O", "O", "O", "Al", "Al", "Al", "Al", "Al", "Al", "Al", "Al", "Al", "Al", "Al", "Al", "Al", "Al", "Al", "Sc", "Sc", "Sc", "Sc", "Sc", "Al", "Al", "Al", "Al", "Al", "Al", "Al", "Al", "Al", "Al", "Al", "Al", "Al", "Al", "Al", "Sc", "Sc", "Sc", "Sc", "Sc", "Al", "Al", "Al", "Al", "Al", "Al", "Al", "Al", "Al", "Al", "Al", "Al", "Al", "Al", "Al", "Sc", "Sc", "Sc", "Sc", "Sc", "Al", "Al", "Al", "Al", "Al", "Al", "Al", "Al", "Al", "Al", "Al", "Al", "Al", "Al", "Al", "Sc", "Sc", "Sc", "Sc", "Sc"], "positions_angstrom": [[-7.229, -8.403, 5.5], [-12.384, -8.403, 5.5], [-7.339, -3.574, 5.5], [-2.184, -3.574, 5.5], [-7.12, -13.233, 5.5], [-12.275, -13.233, 5.5], [-5.326, -6.083, 5.501], [-10.48, -6.083, 5.501], [-5.435, -1.253, 5.501], [-10.59, -1.253, 5.501], [-5.216, -10.913, 5.501], [-10.371, -10.913, 5.501], [-8.8, -9.658, 6.025], [-3.645, -9.658, 6.025], [-8.909, -4.828, 6.025], [-3.754, -4.828, 6.025], [-8.69, -14.488, 6.025], [-13.845, -14.488, 6.025], [-6.278, -7.243, 6.626], [-11.432, -7.243, 6.626], [-6.387, -2.413, 6.626], [-1.232, -2.413, 6.626], [-6.168, -12.073, 6.626], [-11.323, -12.073, 6.626], [-9.848, -8.306, 7.151], [-4.694, -8.306, 7.151], [-9.958, -3.476, 7.151], [-4.803, -3.476, 7.151], [-9.739, -13.135, 7.151], [-4.584, -13.135, 7.151], [-7.862, -6.182, 7.151], [-2.707, -6.182, 7.151], [-7.971, -1.352, 7.151], [-2.816, -1.352, 7.151], [-7.752, -11.011, 7.151], [-12.907, -11.011, 7.151], [-5.321, -6.201, 8.292], [-10.476, -6.201, 8.292], [-5.431, -1.372, 8.292], [-10.586, -1.372, 8.292], [-5.212, -11.031, 8.292], [-10.367, -11.031, 8.292], [-7.236, -8.287, 8.292], [-12.391, -8.287, 8.292], [-7.345, -3.458, 8.292], [-2.19, -3.458, 8.292], [-7.126, -13.117, 8.292], [-12.281, -13.117, 8.292], [-8.856, -7.245, 8.741], [-3.701, -7.245, 8.741], [-8.966, -2.415, 8.741], [-3.811, -2.415, 8.741], [-8.747, -12.075, 8.741], [-13.902, -12.075, 8.741], [-6.224, -9.66, 9.555], [-11.379, -9.66, 9.555], [-6.334, -4.83, 9.555], [-11.489, -4.83, 9.555], [-1.289, -0.0, 9.555], [-6.443, -0.0, 9.555], [-8.106, -5.992, 9.925], [-2.951, -5.992, 9.925], [-8.215, -1.162, 9.925], [-3.06, -1.162, 9.925], [-7.996, -10.822, 9.925], [-13.151, -10.822, 9.925], [-9.608, -8.497, 9.925], [-4.453, -8.497, 9.925], [-9.717, -3.668, 9.925], [-4.562, -3.668, 9.925], [-9.498, -13.327, 9.925], [-14.653, -13.327, 9.925], [-7.01, -8.507, 11.324], [-12.202, -8.482, 11.341], [-7.141, -3.693, 11.302], [-1.991, -3.676, 11.31], [-6.913, -13.324, 11.329], [-12.074, -13.319, 11.319], [-5.519, -6.012, 11.348], [-10.696, -6.001, 11.34], [-5.637, -1.147, 11.301], [-0.481, -1.164, 11.309], [-5.415, -10.821, 11.333], [-10.576, -10.805, 11.309], [-8.794, -9.663, 11.585], [-3.653, -9.652, 11.604], [-8.911, -4.854, 11.586], [-3.754, -4.836, 11.584], [-3.863, 0.012, 11.585], [-9.024, 0.008, 11.592], [-6.273, -7.267, 12.526], [-11.429, -7.255, 12.532], [-6.385, -2.42, 12.46], [-1.239, -2.416, 12.483], [-6.169, -12.072, 12.519], [-11.334, -12.055, 12.489], [-9.816, -8.346, 12.941], [-4.621, -8.314, 13.02], [-9.928, -3.522, 12.914], [-4.737, -3.445, 12.867], [-9.672, -13.092, 12.915], [-4.533, -13.161, 12.976], [-7.932, -6.236, 12.937], [-2.76, -6.13, 13.01], [-8.041, -1.39, 12.885], [-2.86, -1.325, 12.93], [-7.796, -10.99, 12.947], [-12.965, -11.012, 12.914], [-5.397, -6.228, 14.167], [-10.498, -6.259, 14.149], [-5.509, -1.372, 14.087], [-10.63, -1.421, 14.087], [-5.262, -11.07, 14.124], [-10.416, -10.99, 14.136], [-7.182, -8.348, 14.114], [-12.368, -8.237, 14.146], [-7.278, -3.481, 14.081], [-2.137, -3.421, 14.118], [-7.096, -13.094, 14.137], [-12.22, -13.093, 14.1], [-8.829, -7.304, 14.443], [-3.7, -7.169, 14.47], [-8.953, -2.462, 14.388], [-3.834, -2.398, 14.408], [-8.769, -12.062, 14.432], [-13.882, -12.077, 14.457], [-6.146, -9.672, 15.46], [-11.451, -9.649, 15.442], [-6.368, -4.797, 15.467], [-11.445, -4.789, 15.403], [-6.13, -14.548, 15.396], [-11.31, -14.503, 15.403], [-8.246, -6.122, 15.779], [-3.229, -6.002, 15.962], [-8.409, -1.214, 15.675], [-3.355, -1.249, 15.857], [-8.204, -10.948, 15.958], [-13.346, -10.731, 15.678], [-9.337, -8.521, 15.894], [-4.14, -8.295, 16.017], [-9.46, -3.684, 15.79], [-4.434, -3.674, 15.632], [-9.388, -13.269, 15.722], [-3.992, -13.18, 15.951], [-11.271, -11.228, 17.97], [-16.751, -8.399, 17.942], [-11.43, -5.505, 17.965], [-21.566, -17.056, 17.95], [-16.569, -14.128, 17.982], [-11.516, -8.366, 17.951], [-16.598, -5.698, 17.988], [-16.445, -17.122, 17.967], [-11.255, -14.268, 17.998], [-16.452, -11.352, 17.962], [-19.182, -9.775, 17.238], [-14.109, -7.04, 17.452], [-9.157, -3.961, 17.616], [-19.021, -15.676, 17.637], [-14.135, -12.744, 17.736], [-13.961, -9.866, 17.536], [-8.902, -6.925, 17.634], [-14.169, -4.169, 17.561], [-13.851, -15.586, 17.655], [-19.099, -12.657, 17.637], [-14.873, -11.265, 20.161], [-9.836, -8.425, 20.091], [-15.006, -5.506, 20.147], [-14.755, -17.095, 20.122], [-19.95, -14.215, 20.132], [-15.003, -8.418, 20.046], [-9.86, -5.52, 20.162], [-19.905, -17.131, 20.115], [-14.831, -14.196, 20.107], [-9.736, -11.332, 20.188], [-12.382, -9.85, 20.127], [-17.648, -6.992, 20.184], [-12.507, -4.07, 20.138], [-12.226, -15.671, 20.159], [-17.488, -12.744, 20.188], [-17.57, -9.885, 20.169], [-12.481, -6.953, 20.165], [-7.337, -4.097, 20.164], [-17.398, -15.658, 20.208], [-12.304, -12.749, 20.153], [-13.239, -8.425, 22.516], [-8.15, -5.527, 22.516], [-18.197, -17.118, 22.516], [-13.107, -14.221, 22.516], [-18.328, -11.323, 22.516], [-13.173, -11.323, 22.516], [-18.394, -8.425, 22.516], [-13.304, -5.527, 22.516], [-13.042, -17.118, 22.516], [-18.262, -14.221, 22.516], [-15.783, -9.874, 22.516], [-10.694, -6.976, 22.516], [-15.915, -4.078, 22.516], [-15.652, -15.67, 22.516], [-10.563, -12.772, 22.516], [-10.628, -9.874, 22.516], [-15.849, -6.976, 22.516], [-10.76, -4.078, 22.516], [-20.807, -15.67, 22.516], [-15.718, -12.772, 22.516], [-11.455, -11.323, 24.872], [-16.675, -8.425, 24.872], [-11.586, -5.527, 24.872], [-21.633, -17.118, 24.872], [-16.544, -14.221, 24.872], [-11.52, -8.425, 24.872], [-16.741, -5.527, 24.872], [-16.478, -17.118, 24.872], [-11.389, -14.221, 24.872], [-16.61, -11.323, 24.872], [-19.22, -9.874, 24.872], [-14.131, -6.976, 24.872], [-9.042, -4.078, 24.872], [-19.088, -15.67, 24.872], [-13.999, -12.772, 24.872], [-14.065, -9.874, 24.872], [-8.976, -6.976, 24.872], [-14.196, -4.078, 24.872], [-13.934, -15.67, 24.872], [-19.154, -12.772, 24.872]]}, "structure_relaxed_by_DFT": {"cell_angstrom": [[-10.31, 0.0, 0.0], [-4.826, -14.489, 0.0], [0.0, 0.0, 30.372]], "elements": ["O", "O", "O", "O", "O", "O", "O", "O", "O", "O", "O", "O", "In", "In", "In", "In", "In", "In", "Ta", "Ta", "Ta", "Ta", "Ta", "Ta", "O", "O", "O", "O", "O", "O", "O", "O", "O", "O", "O", "O", "O", "O", "O", "O", "O", "O", "O", "O", "O", "O", "O", "O", "Ta", "Ta", "Ta", "Ta", "Ta", "Ta", "In", "In", "In", "In", "In", "In", "O", "O", "O", "O", "O", "O", "O", "O", "O", "O", "O", "O", "O", "O", "O", "O", "O", "O", "O", "O", "O", "O", "O", "O", "In", "In", "In", "In", "In", "In", "Ta", "Ta", "Ta", "Ta", "Ta", "Ta", "O", "O", "O", "O", "O", "O", "O", "O", "O", "O", "O", "O", "O", "O", "O", "O", "O", "O", "O", "O", "O", "O", "O", "O", "Ta", "Ta", "Ta", "Ta", "Ta", "Ta", "In", "In", "In", "In", "In", "In", "O", "O", "O", "O", "O", "O", "O", "O", "O", "O", "O", "O", "Al", "Al", "Al", "Al", "Al", "Al", "Al", "Al", "Al", "Al", "Al", "Al", "Al", "Al", "Al", "Sc", "Sc", "Sc", "Sc", "Sc", "Al", "Al", "Al", "Al", "Al", "Al", "Al", "Al", "Al", "Al", "Al", "Al", "Al", "Al", "Al", "Sc", "Sc", "Sc", "Sc", "Sc", "Al", "Al", "Al", "Al", "Al", "Al", "Al", "Al", "Al", "Al", "Al", "Al", "Al", "Al", "Al", "Sc", "Sc", "Sc", "Sc", "Sc", "Al", "Al", "Al", "Al", "Al", "Al", "Al", "Al", "Al", "Al", "Al", "Al", "Al", "Al", "Al", "Sc", "Sc", "Sc", "Sc", "Sc"], "positions_angstrom": [[-7.229, -8.403, 5.5], [-12.384, -8.403, 5.5], [-7.339, -3.574, 5.5], [-2.184, -3.574, 5.5], [-7.12, -13.233, 5.5], [-12.275, -13.233, 5.5], [-5.326, -6.083, 5.501], [-10.48, -6.083, 5.501], [-5.435, -1.253, 5.501], [-10.59, -1.253, 5.501], [-5.216, -10.913, 5.501], [-10.371, -10.913, 5.501], [-8.8, -9.658, 6.025], [-3.645, -9.658, 6.025], [-8.909, -4.828, 6.025], [-3.754, -4.828, 6.025], [-8.69, -14.488, 6.025], [-13.845, -14.488, 6.025], [-6.278, -7.243, 6.626], [-11.432, -7.243, 6.626], [-6.387, -2.413, 6.626], [-1.232, -2.413, 6.626], [-6.168, -12.073, 6.626], [-11.323, -12.073, 6.626], [-9.848, -8.306, 7.151], [-4.694, -8.306, 7.151], [-9.958, -3.476, 7.151], [-4.803, -3.476, 7.151], [-9.739, -13.135, 7.151], [-4.584, -13.135, 7.151], [-7.862, -6.182, 7.151], [-2.707, -6.182, 7.151], [-7.971, -1.352, 7.151], [-2.816, -1.352, 7.151], [-7.752, -11.011, 7.151], [-12.907, -11.011, 7.151], [-5.321, -6.201, 8.292], [-10.476, -6.201, 8.292], [-5.431, -1.372, 8.292], [-10.586, -1.372, 8.292], [-5.212, -11.031, 8.292], [-10.367, -11.031, 8.292], [-7.236, -8.287, 8.292], [-12.391, -8.287, 8.292], [-7.345, -3.458, 8.292], [-2.19, -3.458, 8.292], [-7.126, -13.117, 8.292], [-12.281, -13.117, 8.292], [-8.856, -7.245, 8.741], [-3.701, -7.245, 8.741], [-8.966, -2.415, 8.741], [-3.811, -2.415, 8.741], [-8.747, -12.075, 8.741], [-13.902, -12.075, 8.741], [-6.224, -9.66, 9.555], [-11.379, -9.66, 9.555], [-6.334, -4.83, 9.555], [-11.489, -4.83, 9.555], [-1.289, -0.0, 9.555], [-6.443, -0.0, 9.555], [-8.106, -5.992, 9.925], [-2.951, -5.992, 9.925], [-8.215, -1.162, 9.925], [-3.06, -1.162, 9.925], [-7.996, -10.822, 9.925], [-13.151, -10.822, 9.925], [-9.608, -8.497, 9.925], [-4.453, -8.497, 9.925], [-9.717, -3.668, 9.925], [-4.562, -3.668, 9.925], [-9.498, -13.327, 9.925], [-14.653, -13.327, 9.925], [-7.01, -8.502, 11.287], [-12.206, -8.471, 11.312], [-7.15, -3.684, 11.264], [-1.991, -3.667, 11.279], [-6.908, -13.316, 11.294], [-12.077, -13.308, 11.283], [-5.513, -6.015, 11.305], [-10.699, -6.002, 11.302], [-5.631, -1.15, 11.259], [-0.47, -1.168, 11.279], [-5.404, -10.821, 11.301], [-10.57, -10.805, 11.274], [-8.792, -9.659, 11.62], [-3.653, -9.644, 11.646], [-8.91, -4.856, 11.626], [-3.747, -4.84, 11.622], [-3.862, 0.019, 11.619], [-9.021, 0.014, 11.628], [-6.266, -7.265, 12.514], [-11.431, -7.245, 12.532], [-6.384, -2.416, 12.446], [-1.228, -2.417, 12.481], [-6.156, -12.073, 12.514], [-11.33, -12.05, 12.483], [-9.833, -8.348, 12.925], [-4.628, -8.306, 13.014], [-9.937, -3.527, 12.915], [-4.749, -3.446, 12.844], [-9.683, -13.088, 12.893], [-4.536, -13.156, 12.964], [-7.912, -6.233, 12.918], [-2.743, -6.119, 13.019], [-8.028, -1.386, 12.873], [-2.835, -1.316, 12.908], [-7.774, -10.985, 12.925], [-12.946, -10.997, 12.911], [-5.391, -6.213, 14.106], [-10.475, -6.244, 14.086], [-5.496, -1.359, 14.021], [-10.612, -1.409, 14.06], [-5.238, -11.054, 14.094], [-10.413, -10.994, 14.096], [-7.186, -8.344, 14.065], [-12.372, -8.226, 14.124], [-7.283, -3.481, 14.032], [-2.138, -3.418, 14.087], [-7.087, -13.086, 14.09], [-12.23, -13.102, 14.049], [-8.824, -7.31, 14.45], [-3.707, -7.164, 14.507], [-8.944, -2.45, 14.408], [-3.83, -2.392, 14.399], [-8.761, -12.051, 14.434], [-13.872, -12.07, 14.476], [-6.155, -9.677, 15.474], [-11.441, -9.639, 15.456], [-6.367, -4.797, 15.443], [-11.41, -4.786, 15.407], [-6.149, -14.552, 15.405], [-11.279, -14.491, 15.379], [-8.284, -6.104, 15.761], [-3.361, -5.985, 16.011], [-8.393, -1.202, 15.668], [-3.377, -1.26, 15.839], [-8.245, -10.948, 15.942], [-13.324, -10.75, 15.698], [-9.312, -8.522, 15.888], [-4.123, -8.334, 15.991], [-9.419, -3.654, 15.814], [-4.445, -3.658, 15.598], [-9.326, -13.314, 15.67], [-3.967, -13.176, 15.949], [-11.28, -11.235, 17.929], [-16.76, -8.415, 17.907], [-11.462, -5.462, 17.965], [-21.585, -17.095, 17.904], [-16.556, -14.142, 17.994], [-11.53, -8.359, 17.924], [-16.644, -5.674, 17.978], [-16.452, -17.118, 17.933], [-11.269, -14.285, 17.969], [-16.462, -11.367, 17.98], [-19.179, -9.784, 17.276], [-14.195, -7.065, 17.48], [-9.121, -3.992, 17.649], [-19.023, -15.68, 17.629], [-14.098, -12.751, 17.732], [-13.986, -9.872, 17.552], [-8.944, -6.95, 17.601], [-14.187, -4.196, 17.518], [-13.882, -15.621, 17.631], [-19.109, -12.667, 17.595], [-14.869, -11.266, 20.147], [-9.846, -8.439, 20.051], [-15.012, -5.512, 20.103], [-14.773, -17.099, 20.096], [-19.96, -14.215, 20.104], [-15.003, -8.431, 20.033], [-9.869, -5.534, 20.141], [-19.912, -17.143, 20.082], [-14.833, -14.21, 20.09], [-9.736, -11.326, 20.15], [-12.368, -9.849, 20.095], [-17.653, -7.002, 20.161], [-12.513, -4.056, 20.108], [-12.223, -15.684, 20.119], [-17.495, -12.742, 20.164], [-17.58, -9.884, 20.116], [-12.495, -6.948, 20.11], [-7.352, -4.099, 20.128], [-17.413, -15.655, 20.16], [-12.302, -12.763, 20.093], [-13.238, -8.419, 22.474], [-8.148, -5.521, 22.474], [-18.196, -17.112, 22.474], [-13.106, -14.215, 22.474], [-18.327, -11.317, 22.474], [-13.172, -11.317, 22.474], [-18.392, -8.419, 22.474], [-13.303, -5.521, 22.474], [-13.041, -17.112, 22.474], [-18.261, -14.215, 22.474], [-15.782, -9.868, 22.474], [-10.693, -6.97, 22.474], [-15.914, -4.072, 22.474], [-15.651, -15.664, 22.474], [-10.562, -12.766, 22.474], [-10.627, -9.868, 22.474], [-15.848, -6.97, 22.474], [-10.759, -4.072, 22.474], [-20.806, -15.664, 22.474], [-15.717, -12.766, 22.474], [-11.454, -11.317, 24.829], [-16.674, -8.419, 24.829], [-11.585, -5.521, 24.829], [-21.632, -17.112, 24.829], [-16.543, -14.215, 24.829], [-11.519, -8.419, 24.829], [-16.74, -5.521, 24.829], [-16.477, -17.112, 24.829], [-11.388, -14.215, 24.829], [-16.609, -11.317, 24.829], [-19.219, -9.868, 24.829], [-14.13, -6.97, 24.829], [-9.04, -4.072, 24.829], [-19.087, -15.664, 24.829], [-13.998, -12.766, 24.829], [-14.064, -9.868, 24.829], [-8.975, -6.97, 24.829], [-14.195, -4.072, 24.829], [-13.933, -15.664, 24.829], [-19.153, -12.766, 24.829]]}, "notes_on_the_results": {"warnings": ["The ceramic's top, from which the height is taken, is at its highest O, and 0.31 Å above the bare face's. Of the atoms in its outer 1 Å, 7 of 12 O have risen by 0.12 to 0.31 Å, 6 of 6 In have risen by 0.21 to 0.30 Å and 1 of 12 O has sunk by 0.10 Å. The rest have kept their heights within 0.1 Å.", "By PET-MAD's energies of known phases, these two would react, by 0.68 eV an atom. This is their contact before any new phase has grown."]}, "run_times": ["search of a film's placings with PET-MAD (224 atoms): 181 s on 16 vCPUs (AMD EPYC).", "r²SCAN+rVV10 relaxation of a slab, 5 runs (80 to 224 atoms): 64 to 2,318 s each on 16 vCPUs (Intel Xeon).", "r²SCAN+rVV10 levels of a slab (224 atoms): 171 s on 16 vCPUs (Intel Xeon)."]}